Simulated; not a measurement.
{"formula": "BiMn2O5", "space_group": "Pbam", "property": "the elastic constants, and the bulk, shear and Young's moduli", "method": {"name": "small strains, starting from the crystal as relaxed in AM05", "program": "VASP 6.6.1", "run_in": "AM05", "as_run": ["VASP strained the relaxed crystal, in AM05."], "by_quantity": ["bulk modulus: AM05, Hill's mean"], "in_general": "The cell is strained slightly along each independent direction, its atoms are relaxed, and the elastic constants are read from the stresses, in the ground state's own method and magnetic order. The moduli are Hill's means for a dense polycrystal at 0 K. They say how a perfect crystal gives at first, and nothing of when it yields or breaks. Our DFT code, VASP or ABINIT gives the forces and stresses, and our own scripts fit the constants to them. Outside our DFT code they also relax the atoms, and they correct VASP's stress for its cutoff."}, "notes": ["VASP strained the relaxed crystal, in AM05."], "values": {"bulk_modulus_in_GPa": 149, "shear_modulus_in_GPa": 73, "Young's_modulus_in_GPa": 189}, "structure": {"cell": {"a": 7.46, "b": 8.537, "c": 5.692}, "sites": [["Bi", "4g", 0.1528, 0.3307, 0], ["Mn", "4e", 0, 0, 0.2608], ["Mn", "4h", 0.0987, 0.6468, 0.5], ["O", "4f", 0, 0.5, 0.2854], ["O", "4g", 0.1551, 0.0529, 0], ["O", "4h", 0.1497, 0.07, 0.5], ["O", "8i", 0.1071, 0.797, 0.2551]], "relaxed_in": "AM05", "starting_structure": "a measured one from the Crystallography Open Database"}, "notes_on_the_results": {"notes": ["Elastic constants in GPa (atoms relaxed under strains of about 1%, x along a and y in the plane of a and b): C₁₁ = 174, C₁₂ = 108, C₁₃ = 92.5, C₂₂ = 310, C₂₃ = 119, C₃₃ = 275, C₄₄ = 81.1, C₅₅ = 76.0, C₆₆ = 69.6.", "A polycrystal, by Hill's mean: bulk modulus 149 GPa, shear modulus 73.3 GPa, Young's modulus 189 GPa, Poisson's ratio 0.29."]}, "run_times": {"this_calculation": ["The learned potential PET-OMat, finite-difference Hessian to precondition DFT's relaxation, 7 runs (64 atoms): 19 to 29 s each on 4 vCPUs (AMD EPYC), summing to 2.9 min.", "VASP, AM05 relaxation in a fixed cell for the elastic constants, 7 runs (64 atoms, 105 k-points, spin-polarised): from 2.9 h (3 steps) to 7.6 h (5 steps) on 32 vCPUs (AMD EPYC), summing to 41 h.", "Together these used 1304 vCPU-hours."]}}